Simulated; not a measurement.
{"formula": "CsK3Ag2Sb2", "space_group": "Pm", "property": "Mössbauer parameters", "of": {"nucleus": "121Sb"}, "method": {"name": "r²SCAN+rVV10", "program": "dft", "known_error": "In our tests its isomer shifts missed 16 measured ones by 0.5 mm/s on average, and its quadrupole couplings missed 83 measured ones of various elements, three of them Sb's, by 10% in the median."}, "notes": ["The parameters are for atoms at rest. Velocities are for the γ ray of 37.13 keV. The coupling is eQVzz, for the ground level's tabulated quadrupole moment Q of −543 mb (Stone, IAEA, INDC(NDS)-0833, 2021). A site's number counts its element's sites in the structure's order.", "The isomer shift is against InSb, from the density at the nucleus by a straight line that is fitted to the measured shifts of 16 sites. In our tests that line put InSb itself at +0.47 mm/s, and not at zero. How well it ranks similar crystals hasn't been tested.", "Spin–orbit coupling is left out, which can move the gradients at and beside Sb. In our tests it moved some heavy elements' by next to nothing, and Bi's in Bi₂Se₃ by over half.", "The remaining notes are on the crystal's structure and ground state.", "The gap in r²SCAN+rVV10 is typically 20 to 30% too narrow, by our tests."], "structure": {"cell": {"a": 6.445, "b": 6.278, "c": 7.22, "beta": 104.38}, "sites": [["Cs", "1a", 0, 0, 0], ["K", "1a", 0.3602, 0, 0.6749], ["K", "1b", 0.0959, 0.5, 0.3467], ["K", "1b", 0.7464, 0.5, 0.6769], ["Ag", "2c", 0.5568, 0.2531, 0.1814], ["Sb", "1a", 0.7958, 0, 0.4532], ["Sb", "1b", 0.3142, 0.5, 0.9067]], "relaxed_in": "r²SCAN+rVV10", "starting_structure": "a calculated one from the Open Quantum Materials Database"}, "values": {"sites": {"Sb1": {"isomer_shift_mm_per_s": 1.07, "quadrupole_coupling_mm_per_s": 5.45, "Vzz_1e21_V_per_m2": -12.4, "asymmetry": 0.18, "Vzz_axis": "at 77° to its shortest bond (to Ag)"}, "Sb2": {"isomer_shift_mm_per_s": 1.06, "quadrupole_coupling_mm_per_s": -4.09, "Vzz_1e21_V_per_m2": 9.32, "asymmetry": 0.46, "Vzz_axis": "at 35° to its shortest bond (to Ag)"}}, "mean_isomer_shift_mm_per_s": 1.07}, "ground_state": {"method": "r²SCAN+rVV10", "program": "dft", "energy_above_hull_meV_per_atom": 15, "magnetic_order": "none"}, "notes_on_the_results": {"notes": ["By Löwdin's projections, Sb1's valence shell holds 1.68 s and 4.39 p electrons, of which the p orbital along the axis of Vzz holds 1.54 electrons, and the two across it 1.42 each on average; Sb2's valence shell holds 1.69 s and 4.37 p electrons, of which the p orbital along the axis of Vzz holds 1.40 electrons, and the two across it 1.49 each on average. These counts move charge from anions to cations, so they compare only between sites with like neighbours, and to about 0.03 electron. In our tests an imbalance of under 0.2 electron followed the gradient poorly. In a few test crystals an s electron was worth about −19 mm/s of shift, and a p electron +1."]}, "run_times": {"this_property": ["r²SCAN+rVV10 single point with electric field gradients (8 atoms, 150 k-points): 58 s on 4 vCPUs (Intel Xeon).", "r²SCAN+rVV10 single point (8 atoms, 150 k-points): 76 s on 4 vCPUs (Intel Xeon).", "Together these used 8.9 vCPU-minutes."]}}